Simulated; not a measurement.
{"formula": "KLi3Fe(C2O4)3", "space_group": "C2/c", "property": "magnetic ground state among collinear orders", "method": {"name": "r²SCAN+U (U = 2.5 eV on Fe)", "program": "dft", "known_error": "On oxides and halides with a U in our tests, it told rightly whether a magnet has a net moment or is an antiferromagnet in 158 of 184, missed measured ordered moments by 0.3 μB on average, and gave an order to 10 of 11 that really have none. Its competing phases and elements may have used one too. Put on one zero, their energies agreed within 0.13 meV per atom in nine of ten, but about one magnetic run in fifty ended in another state."}, "notes": ["The moments are spins alone, and a site's is that within a sphere whose radius is about 0.4 of its atom's shortest bond.", "The crystal's structure is within 0.1 Å of space group R-3c.", "In our tests on oxides, the gap in r²SCAN with a U missed measured ones by 0.5 eV on average, and was about as often too wide as too narrow.", "With a U, an order of the d orbitals can distort a crystal far more than it really does."], "caution": "Some of these results are doubtful; see the notes after them.", "values": {"magnetic_order": "ferromagnetic", "kind_of_order_is_decided_in_this_method": false, "net_moment_μB_per_formula_unit": 4.0, "magnetisation_T": 0.17, "site_moments_μB": {"Fe": 3.5}, "list_of_orders": [{"order": "spins opposed in all of the Fe–Fe pairs at 7.02 Å and all at 7.05 Å", "energy_meV_per_magnetic_atom": -0.1}, {"order": "spins opposed in 3/4 of the Fe–Fe pairs at 7.02 Å and half at 7.05 Å", "energy_meV_per_magnetic_atom": 0.0}, {"order": "spins opposed in half of the Fe–Fe pairs at 7.02 Å and all at 7.05 Å", "energy_meV_per_magnetic_atom": 0.0}, {"order": "spins opposed in 3/4 of the Fe–Fe pairs at 7.02 Å and none at 7.05 Å", "energy_meV_per_magnetic_atom": 0.0}, {"order": "parallel spins", "energy_meV_per_magnetic_atom": 0}]}, "structure": {"cell": {"a": 11.989, "b": 11.358, "c": 8.3, "beta": 94.59}, "sites": [["K", "4c", 0.25, 0.25, 0], ["Li", "4e", 0, 0.7216, 0.25], ["Li", "8f", 0.2342, 0.0144, 0.719], ["Fe", "4e", 0, 0.2506, 0.25], ["C", "8f", 0.0645, 0.4951, 0.2568], ["C", "8f", 0.0918, 0.1628, 0.5577], ["C", "8f", 0.1501, 0.0927, 0.4292], ["O", "8f", 0.0129, 0.2307, 0.5074], ["O", "8f", 0.1118, 0.3958, 0.2484], ["O", "8f", 0.1142, 0.4091, 0.7749], ["O", "8f", 0.1253, 0.1486, 0.7024], ["O", "8f", 0.1295, 0.1234, 0.283], ["O", "8f", 0.2137, 0.0107, 0.4755]], "relaxed_in": "r²SCAN+U (U = 2.5 eV on Fe)", "starting_structure": "a calculated one from the Materials Cloud three-dimensional crystals database, as copied in the data set Massive Atomic Diversity"}, "ground_state": {"method": "r²SCAN+U", "program": "dft", "energy_above_hull_meV_per_atom": 61}, "notes_on_the_results": {"notes": ["By their coarse meshes of k-points, the list's energies can be several meV off.", "The crystal's relaxation began in space group R-3c with 46 atoms in the primitive cell, and didn't keep that symmetry.", "The magnetic order is undecided, since the lowest states are too close to rank with confidence. One of them has opposed spins and no net moment, and the values are for another. The spins lie 7.0 Å or more apart and hardly couple, so they would be paramagnetic at all but the lowest temperatures.", "No state is clearly lower than this one, of those found from ten collinear starts. The list's distances and energies, per Fe, are from rougher runs with fewer k-points, on the structure relaxed from parallel spins. With the full k-points, and relaxed only where that promised a gain, the best other state lies 0.1 meV per Fe lower. That is so slight that parallel spins are shown by convention. The list leaves out further states, from 0.0 up.", "The electrons with a U may settle in several states, and this is the lowest that a search found in this cell. The orbitals with a U have less symmetry than the starting structure, and the atoms were free to follow."]}}